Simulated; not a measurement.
{"material": "amorphous SiO₂/largely crystalline HfO₂ with an oxide layer of 75% Y and 25% Sc", "family": "dipole layers between amorphous silica and largely crystalline hafnia", "design": {"dopant": "Y", "codopant": "Sc", "share": 25}, "added_cations_1e14_per_cm2": {"Sc": 1.81, "Y": 5.44}, "method": "Learned potentials made this structure. NEP89 quenched the two films, and PET-MAD relaxed them, and then, with every mass set to 25 u, melted the middle of the stack at 5000 K, held it at 3200 K for 4.5 ps, cooled it to 1400 K in 9 ps and then to 100 K, and relaxed it. r²SCAN at 500 eV (PAW, Γ point, dipole correction) then relaxed it for up to 12 steps, towards 0.12 eV/Å. Atoms tagged 0 stayed where the potentials put them, and those tagged 2 moved as one body. The undoped stacks' and crystalline oxides' values were calculated beforehand in the DFT code, with the same PAW files. A threshold shift is the vacuum step of a blank, which is the same stack with a layer of HfO₂, less this stack's.", "check_against_measurements": "This method missed its check: for six elements, differences between mean shifts were 0.32 V off, where 0.25 was allowed and predicting no change gives 0.44. That supports a large change's direction, and not its size. The other quantities are unchecked. Measured with Sc alone, in other stacks: −0.05 V for a whole film of its oxide, with fixed charge taken out (Adachi et al., ECS Transactions 11(4), 157, 2007). Measured with Y alone, in other stacks: −0.14 V for 0.1 nm of its oxide, and −0.22 V for 0.7 nm (Zheng et al., IEEE Transactions on Electron Devices, 2022).", "limits": "There is no silicon channel, gate metal or fixed charge, and the layer was put at the interface by hand. The potentials have no explicit long-range electrostatics. PET-MAD's energies favour large dipoles more than r²SCAN's do, so it probably exaggerates differences between layers. The slab's free faces can set its gap. The melt's height is fixed by an assumed volume for each oxide, which the added thickness mostly repeats.", "note": "This is one small glass. Its step scatters from glass to glass by 0.6 to 1.2 V, depending on the layer, so only the mean of many is a prediction. A state's shares are as the DFT code divides it among the atoms, and another division would give other shares.", "zero_of_the_shifts": "The blank only adds HfO₂ to HfO₂, which should shift nothing, yet its vacuum step lies 0.26 ± 0.05 V from that of the stack with no layer, for an unknown cause. So the zero of these shifts is unsure by about that much, and those from the blank were mostly more negative than the measured ones.", "threshold_shift_of_all_cells_V": {"mean": -0.371, "standard_error": 0.071, "cells": 128, "mean_from_the_stack_with_no_layer": -0.106}, "r2SCAN": {"vacuum_step_hafnia_less_silica_eV": -0.69, "slab_gap_eV": 4.192, "highest_filled_state_shares": {"O": 0.96, "Si": 0.0, "Hf": 0.03, "Y": 0.0, "Sc": 0.01}, "lowest_empty_state_shares": {"O": 0.41, "Si": 0.0, "Hf": 0.57, "Y": 0.0, "Sc": 0.02}, "threshold_shift_V": 0.143, "largest_force_left_eV_per_angstrom": 0.06, "dopants": {"Sc": {"effective_coordination_number": 4.64, "oxygen_bond_angstrom": 2.041, "share_of_its_oxygens_on_Si": 0.5, "share_of_its_oxygens_on_Hf": 0.7}, "Y": {"effective_coordination_number": 5.66, "oxygen_bond_angstrom": 2.285, "share_of_its_oxygens_on_Si": 0.5, "share_of_its_oxygens_on_Hf": 0.62}}, "Si_O_Si_bridges": 40, "oxygens_on_one_Si": 16, "O_O_bonds": 0}, "structure_from_the_learned_potentials": {"cell_angstrom": [10.5, 10.5, 29.0], "elements": "O O Si Si O O O O O Si O O O Si Si Si O O Si O Si O O Si O Si O Si O O O O O O O Si Si O Si O Si Si Si O O O Si Si O Si O O O O Si O O Si O O O O O O Si O O O O O Si O Hf O O O O Hf Hf Hf O O O O O Hf O Hf O Hf O O O O Hf Hf O O Hf O O O Hf Hf Hf O O O O Hf O O Hf O O Hf Hf O O O O O O O O Hf O Hf O O O O Hf O O O Hf Hf O Hf O O Hf O O O O Y O O O O Sc O Y Sc Y Y Y O O Y O O", "tags": "01011100010100111110101100111011011000000010000101000001101110110101001122121222111121212111222212121112122211222112112212211112111212212221121211111111111111111111", "positions_angstrom": [[4.548, 9.423, 6.21], [9.821, 3.476, 9.292], [1.286, 8.733, 8.819], [0.588, 2.526, 9.665], [3.76, 1.309, 13.961], [3.644, 1.372, 11.0], [8.358, 1.677, 8.38], [8.595, 7.397, 7.673], [8.01, 4.345, 7.485], [3.985, 6.646, 10.114], [7.079, 8.586, 5.72], [7.084, 0.961, 13.636], [4.397, 6.359, 8.597], [4.321, 5.8, 7.1], [5.077, 8.533, 11.968], [3.499, 0.685, 12.502], [9.002, 8.686, 9.868], [9.001, 3.639, 20.305], [6.897, 1.674, 16.724], [0.946, 1.65, 8.362], [9.376, 7.34, 9.078], [2.76, 8.645, 8.131], [5.898, 1.275, 9.608], [4.553, 4.283, 11.631], [8.089, 6.135, 5.494], [7.242, 4.876, 6.141], [8.907, 6.901, 12.335], [4.445, 2.024, 9.717], [1.974, 0.09, 12.506], [6.336, 0.711, 5.238], [4.11, 8.146, 10.708], [2.486, 6.109, 10.347], [6.229, 2.314, 7.277], [3.484, 4.098, 15.682], [5.616, 3.981, 12.75], [0.662, 1.818, 6.751], [0.393, 9.435, 6.144], [3.767, 2.085, 8.212], [6.037, 2.273, 5.68], [2.039, 2.406, 6.175], [8.977, 3.139, 7.949], [6.831, 1.205, 8.278], [0.751, 0.03, 11.438], [0.237, 0.528, 5.845], [6.647, 10.227, 7.657], [4.456, 2.57, 5.539], [3.451, 2.866, 6.794], [9.323, 5.552, 11.464], [1.895, 8.942, 5.702], [1.844, 4.81, 11.071], [9.952, 2.892, 6.666], [6.951, 3.549, 5.168], [3.434, 4.455, 7.077], [9.718, 8.455, 5.551], [8.378, 7.651, 6.086], [4.697, 3.541, 10.201], [1.752, 3.576, 10.025], [3.227, 8.516, 6.557], [9.915, 10.111, 12.347], [0.392, 5.154, 11.671], [0.354, 1.498, 10.881], [3.613, 6.975, 6.23], [8.267, 4.478, 12.013], [2.998, 4.34, 12.133], [6.135, 9.835, 6.16], [8.982, 6.006, 9.923], [0.512, 7.299, 8.995], [1.073, 5.36, 15.45], [0.296, 9.447, 7.757], [5.799, 5.492, 6.534], [2.283, 4.833, 16.39], [1.239, 9.541, 10.238], [1.503, 0.154, 22.302], [5.338, 8.908, 21.823], [7.058, 1.978, 18.323], [0.135, 0.158, 23.775], [7.178, 5.274, 14.57], [9.34, 1.904, 23.402], [1.503, 7.154, 22.301], [9.34, 8.902, 23.405], [10.164, 1.633, 18.624], [1.991, 0.187, 20.074], [2.064, 7.198, 20.216], [6.669, 3.104, 15.968], [5.383, 7.157, 23.781], [3.233, 8.986, 19.877], [8.195, 0.154, 23.831], [2.051, 5.368, 19.33], [2.615, 1.904, 22.018], [5.674, 5.486, 19.495], [8.423, 6.814, 16.485], [5.567, 0.823, 16.355], [0.136, 7.157, 23.776], [8.195, 3.654, 23.829], [4.088, 8.903, 23.406], [6.752, 7.154, 22.307], [3.875, 4.808, 19.399], [0.088, 5.41, 21.818], [10.243, 5.966, 16.817], [7.863, 1.904, 22.019], [0.162, 7.978, 16.68], [3.747, 2.11, 18.491], [8.922, 0.359, 14.113], [1.503, 3.654, 22.301], [8.81, 8.853, 16.53], [8.194, 7.153, 23.832], [5.384, 0.156, 23.78], [7.864, 5.405, 22.018], [4.656, 10.01, 12.484], [1.802, 1.895, 18.969], [7.866, 8.903, 22.019], [5.384, 3.656, 23.781], [4.087, 5.404, 23.407], [1.551, 3.553, 20.157], [1.788, 1.198, 16.851], [4.088, 1.903, 23.408], [4.328, 7.602, 17.187], [1.498, 3.887, 17.535], [0.089, 8.908, 21.818], [5.337, 5.409, 21.824], [10.43, 5.903, 18.838], [0.135, 3.655, 23.774], [2.943, 3.655, 23.829], [7.118, 7.063, 20.192], [5.148, 7.696, 13.354], [8.56, 1.835, 19.765], [10.237, 10.221, 15.546], [6.752, 0.153, 22.308], [2.777, 8.807, 17.99], [6.263, 3.608, 20.246], [4.756, 7.572, 19.269], [2.943, 0.154, 23.83], [7.22, 5.088, 16.529], [0.088, 1.909, 21.816], [2.616, 8.904, 22.015], [8.335, 9.24, 18.379], [9.339, 5.404, 23.403], [6.752, 3.654, 22.307], [5.337, 1.909, 21.823], [8.869, 5.526, 20.016], [5.486, 5.844, 17.336], [2.942, 7.154, 23.828], [6.532, 8.97, 19.204], [2.615, 5.404, 22.017], [7.135, 0.32, 20.238], [7.579, 5.135, 18.601], [6.613, 8.417, 11.489], [1.723, 9.472, 16.219], [8.248, 0.916, 16.278], [4.99, 5.822, 11.136], [9.16, 4.233, 16.599], [2.63, 6.142, 17.356], [5.322, 1.754, 19.682], [6.057, 8.668, 17.199], [5.644, 9.739, 14.743], [8.525, 8.719, 11.67], [3.739, 2.06, 16.106], [6.702, 6.184, 12.768], [7.465, 3.172, 13.702], [9.481, 2.252, 14.28], [4.833, 10.204, 19.481], [10.206, 2.252, 16.399], [7.831, 9.116, 14.704], [3.761, 8.763, 15.594]]}, "structure_after_r2SCAN": {"cell_angstrom": [10.5, 10.5, 29.0], "elements": "O O Si Si O O O O O Si O O O Si Si Si O O Si O Si O O Si O Si O Si O O O O O O O Si Si O Si O Si Si Si O O O Si Si O Si O O O O Si O O Si O O O O O O Si O O O O O Si O Hf O O O O Hf Hf Hf O O O O O Hf O Hf O Hf O O O O Hf Hf O O Hf O O O Hf Hf Hf O O O O Hf O O Hf O O Hf Hf O O O O O O O O Hf O Hf O O O O Hf O O O Hf Hf O Hf O O Hf O O O O Y O O O O Sc O Y Sc Y Y Y O O Y O O", "tags": "01011100010100111110101100111011011000000010000101000001101110110101001122121222111121212111222212121112122211222112112212211112111212212221121211111111111111111111", "positions_angstrom": [[4.548, 9.423, 6.21], [9.827, 3.461, 9.293], [1.286, 8.733, 8.819], [0.647, 2.576, 9.642], [3.875, 1.41, 13.875], [3.659, 1.412, 10.961], [8.358, 1.677, 8.38], [8.595, 7.397, 7.673], [8.01, 4.345, 7.485], [4.003, 6.703, 10.105], [7.079, 8.586, 5.72], [7.27, 1.044, 13.489], [4.397, 6.359, 8.597], [4.321, 5.8, 7.1], [5.18, 8.599, 11.903], [3.608, 0.722, 12.46], [9.04, 8.693, 9.908], [9.312, 3.806, 20.073], [7.157, 1.824, 16.541], [0.946, 1.65, 8.362], [9.378, 7.368, 9.079], [2.76, 8.645, 8.131], [5.911, 1.283, 9.607], [4.589, 4.303, 11.589], [8.089, 6.135, 5.494], [7.242, 4.876, 6.141], [8.974, 6.9, 12.264], [4.471, 2.052, 9.696], [2.106, 0.067, 12.486], [6.336, 0.711, 5.238], [4.186, 8.208, 10.663], [2.5, 6.206, 10.376], [6.229, 2.314, 7.277], [3.82, 4.286, 15.415], [5.673, 4.017, 12.691], [0.662, 1.818, 6.751], [0.393, 9.435, 6.144], [3.767, 2.085, 8.212], [6.037, 2.273, 5.68], [2.039, 2.406, 6.175], [8.977, 3.139, 7.949], [6.831, 1.205, 8.278], [0.893, 0.073, 11.403], [0.237, 0.528, 5.845], [6.647, 10.227, 7.657], [4.456, 2.57, 5.539], [3.451, 2.866, 6.794], [9.369, 5.56, 11.383], [1.895, 8.942, 5.702], [1.884, 4.852, 11.019], [9.952, 2.892, 6.666], [6.951, 3.549, 5.168], [3.434, 4.455, 7.077], [9.718, 8.455, 5.551], [8.378, 7.651, 6.086], [4.752, 3.567, 10.154], [1.793, 3.677, 9.902], [3.227, 8.516, 6.557], [10.054, 10.15, 12.254], [0.427, 5.151, 11.619], [0.54, 1.572, 10.896], [3.613, 6.975, 6.23], [8.298, 4.478, 11.856], [3.028, 4.33, 12.063], [6.135, 9.835, 6.16], [8.999, 6.001, 9.855], [0.512, 7.299, 8.995], [1.385, 5.525, 15.151], [0.296, 9.447, 7.757], [5.799, 5.492, 6.534], [2.596, 5.004, 16.094], [1.322, 9.571, 10.206], [1.819, 0.325, 22.045], [5.654, 9.079, 21.566], [7.37, 2.144, 18.122], [0.451, 0.328, 23.518], [7.378, 5.374, 14.38], [9.656, 2.074, 23.145], [1.818, 7.325, 22.044], [9.656, 9.073, 23.148], [10.46, 1.823, 18.388], [2.292, 0.353, 19.842], [2.373, 7.359, 19.961], [6.882, 3.251, 15.807], [5.699, 7.328, 23.524], [3.543, 9.155, 19.641], [8.511, 0.324, 23.573], [2.363, 5.539, 19.066], [2.931, 2.075, 21.761], [5.988, 5.653, 19.258], [8.726, 6.929, 16.226], [5.824, 0.971, 16.206], [0.452, 7.327, 23.518], [8.511, 3.825, 23.572], [4.403, 9.073, 23.149], [7.068, 7.325, 22.05], [4.19, 4.992, 19.122], [0.404, 5.58, 21.56], [10.556, 6.084, 16.543], [8.179, 2.075, 21.761], [0.462, 8.105, 16.42], [4.035, 2.291, 18.293], [9.141, 0.523, 13.962], [1.818, 3.825, 22.044], [9.118, 8.948, 16.29], [8.51, 7.324, 23.574], [5.699, 0.326, 23.522], [8.18, 5.576, 21.76], [4.799, 10.091, 12.413], [2.087, 2.045, 18.745], [8.182, 9.074, 21.762], [5.7, 3.826, 23.524], [4.403, 5.574, 23.15], [1.857, 3.733, 19.891], [2.075, 1.348, 16.664], [4.404, 2.073, 23.15], [4.596, 7.752, 16.969], [1.805, 4.039, 17.221], [0.404, 9.079, 21.561], [5.653, 5.579, 21.566], [10.746, 6.029, 18.564], [0.451, 3.826, 23.516], [3.258, 3.826, 23.572], [7.431, 7.244, 19.939], [5.26, 7.739, 13.266], [8.879, 1.999, 19.555], [10.498, 10.396, 15.358], [7.068, 0.324, 22.05], [3.063, 8.966, 17.766], [6.577, 3.777, 19.998], [5.068, 7.753, 19.037], [3.259, 0.324, 23.572], [7.517, 5.228, 16.325], [0.404, 2.08, 21.559], [2.932, 9.075, 21.758], [8.644, 9.349, 18.131], [9.655, 5.574, 23.146], [7.067, 3.825, 22.05], [5.652, 2.08, 21.566], [9.201, 5.688, 19.773], [5.798, 6.021, 17.119], [3.258, 7.324, 23.571], [6.838, 9.132, 18.952], [2.931, 5.575, 21.759], [7.46, 0.461, 19.988], [7.894, 5.29, 18.38], [6.703, 8.459, 11.398], [2.009, 9.637, 15.994], [8.492, 1.07, 16.058], [4.993, 5.848, 11.1], [9.452, 4.361, 16.354], [2.922, 6.299, 17.09], [5.631, 1.93, 19.444], [6.336, 8.829, 16.924], [5.933, 9.853, 14.646], [8.604, 8.76, 11.739], [4.024, 2.26, 15.958], [6.742, 6.213, 12.62], [7.602, 3.254, 13.552], [9.682, 2.408, 14.059], [5.144, 10.375, 19.22], [10.506, 2.401, 16.163], [8.121, 9.202, 14.45], [4.023, 8.904, 15.391]]}, "run_times": ["melt and quench of 2 cells with the learned potential PET-MAD, 64 runs (164 atoms): 2,374 to 6,176 s each on 4 vCPUs (AMD EPYC, Intel Xeon).", "r²SCAN relaxation, 128 runs (164 atoms): 116 to 1,543 s each on 16 vCPUs (AMD EPYC, Intel Xeon).", "HSE06 single point, 4 runs (164 atoms): 417 to 856 s each on 16 vCPUs (AMD EPYC, Intel Xeon)."]}